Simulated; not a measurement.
{"material": "amorphous SiO₂/largely crystalline HfO₂ with an oxide layer of 50% Dy and 50% Sm", "family": "dipole layers between amorphous silica and largely crystalline hafnia", "design": {"dopant": "Dy", "codopant": "Sm", "share": 50}, "added_cations_1e14_per_cm2": {"Dy": 3.63, "Sm": 3.63}, "method": "Learned potentials made this structure. NEP89 quenched the two films, and PET-MAD relaxed them, and then, with every mass set to 25 u, melted the middle of the stack at 5000 K, held it at 3200 K for 4.5 ps, cooled it to 1400 K in 9 ps and then to 100 K, and relaxed it. r²SCAN in our DFT code at 500 eV (PAW, Γ point, dipole correction) then relaxed it for up to 12 steps, towards 0.12 eV/Å. Atoms tagged 0 stayed where the potentials put them, and those tagged 2 moved as one body. The undoped stacks' and crystalline oxides' values were calculated beforehand in our DFT code, with the same PAW files. A threshold shift is the vacuum step of a blank, which is the same stack with a layer of HfO₂, less this stack's. The learned potential is poor for open 4f shells, so it melted Y in place of Dy, and only the DFT relaxation tells the two apart. There Dy is trivalent, with its 4f electrons held in the core, so their levels are left out of the gap. The learned potential is poor for open 4f shells, so it melted Y in place of Sm, and only the DFT relaxation tells the two apart. There Sm is trivalent, with its 4f electrons held in the core, so their levels are left out of the gap.", "check_against_measurements": "This method missed its check: for six elements, differences between mean shifts were 0.32 V off, where 0.25 was allowed and predicting no change gives 0.44. That supports a large change's direction, and not its size. The other quantities are unchecked. Measured with Dy alone, in other stacks: about −0.25 V from a 1 nm cap, of which an unknown share reached the interface (Van Elshocht et al., Journal of Vacuum Science and Technology B 27, 209, 2009). No measured shift was compared for Sm.", "limits": "There is no silicon channel, gate metal or fixed charge, and the layer was put at the interface by hand. The potentials have no explicit long-range electrostatics. PET-MAD's energies favour large dipoles more than r²SCAN's do, so it probably exaggerates differences between layers. The slab's free faces can set its gap. The melt's height is fixed by an assumed volume for each oxide, which the added thickness mostly repeats.", "note": "This is one small glass. Its step scatters from glass to glass by 0.6 to 1.2 V, depending on the layer, so only the mean of many is a prediction. A state's shares are as our DFT code divides it among the atoms, and another division would give other shares.", "caution": "Some of these results are doubtful; see the notes after them.", "zero_of_the_shifts": "The blank only adds HfO₂ to HfO₂, which should shift nothing, yet its vacuum step lies 0.26 ± 0.05 V from that of the stack with no layer, for an unknown cause. So the zero of these shifts is unsure by about that much, and those from the blank were mostly more negative than the measured ones.", "threshold_shift_of_all_cells_V": {"mean": -0.524, "standard_error": 0.077, "cells": 128, "mean_from_the_stack_with_no_layer": -0.259}, "r2SCAN": {"vacuum_step_hafnia_less_silica_eV": -0.123, "slab_gap_eV": 3.586, "highest_filled_state_shares": {"O": 0.96, "Si": 0.0, "Hf": 0.04, "Sm": 0.0, "Dy": 0.0}, "lowest_empty_state_shares": {"O": 0.53, "Si": 0.02, "Hf": 0.27, "Sm": 0.14, "Dy": 0.05}, "threshold_shift_V": -1.436, "largest_force_left_eV_per_angstrom": 0.075, "dopants": {"Dy": {"effective_coordination_number": 4.98, "oxygen_bond_angstrom": 2.238, "share_of_its_oxygens_on_Si": 0.45, "share_of_its_oxygens_on_Hf": 0.7}, "Sm": {"effective_coordination_number": 6.14, "oxygen_bond_angstrom": 2.412, "share_of_its_oxygens_on_Si": 0.41, "share_of_its_oxygens_on_Hf": 0.68}}, "Si_O_Si_bridges": 42, "oxygens_on_one_Si": 12, "O_O_bonds": 0}, "structure_from_the_learned_potentials": {"cell_angstrom": [10.5, 10.5, 29.0], "elements": "O O Si O O O O Si Si O O Si O O O Si O O Si Si Si O O Si O O O Si O O Si Si O O O O O Si Si O O O Si Si O O Si O O Si O O O O O O O O O Si O Si Si O O O O Si Si O O Si O Hf O Hf O Hf Hf O O Hf Hf O O O O Hf O O O O O O O Hf O Hf O Hf O Hf O O Hf O O Hf O O O Hf O Hf O O O O O Hf O O O Hf O O O O Hf Hf O Hf Hf Hf O O O Hf O O O O O Hf O Sm O O Dy O O Sm O O Sm Dy O O Dy Sm O O O Dy", "tags": "01110100010100111001001000001100110001001010111011101010000110101111011111221112112122221122211211111212211122222222111112111212122112122221122211111111111111111111", "positions_angstrom": [[2.293, 9.936, 7.076], [8.164, 0.658, 9.522], [6.275, 9.104, 11.282], [3.917, 2.843, 10.419], [10.026, 10.475, 7.281], [0.98, 4.9, 17.848], [7.614, 9.796, 5.972], [3.198, 8.731, 6.481], [0.568, 2.601, 8.549], [4.366, 1.052, 12.427], [9.346, 1.275, 5.184], [3.542, 10.142, 12.362], [1.461, 1.271, 8.557], [9.196, 4.045, 5.316], [5.524, 3.401, 12.651], [6.256, 6.449, 9.72], [7.309, 9.257, 12.517], [6.15, 9.936, 8.128], [1.002, 10.329, 7.975], [10.421, 5.511, 13.742], [3.392, 6.002, 7.358], [3.493, 7.612, 7.634], [8.805, 5.829, 13.723], [0.441, 7.893, 5.681], [5.853, 1.203, 6.166], [0.282, 7.858, 7.323], [1.754, 5.787, 7.424], [6.083, 5.442, 6.623], [7.018, 5.389, 10.659], [5.975, 0.062, 10.602], [0.398, 6.431, 8.133], [9.341, 2.633, 6.105], [0.379, 5.837, 12.19], [4.712, 8.942, 11.98], [2.081, 8.043, 5.409], [0.166, 2.857, 7.007], [4.703, 9.292, 6.0], [3.097, 4.027, 9.609], [6.062, 10.117, 6.511], [10.09, 9.16, 5.1], [4.689, 6.612, 10.174], [6.029, 2.026, 8.627], [3.542, 6.395, 11.257], [9.2, 10.286, 5.876], [0.857, 9.464, 9.35], [1.62, 3.676, 9.099], [0.735, 9.832, 10.916], [9.614, 5.577, 7.537], [10.199, 0.535, 11.217], [4.174, 2.667, 12.04], [9.839, 2.611, 9.609], [6.267, 6.156, 8.066], [2.811, 5.036, 10.834], [4.55, 5.86, 6.156], [2.22, 10.257, 11.467], [10.116, 6.56, 5.169], [7.469, 5.895, 5.85], [5.995, 3.833, 6.627], [8.076, 2.392, 7.084], [6.581, 0.583, 9.201], [3.224, 9.632, 13.862], [9.087, 5.544, 5.961], [9.082, 1.525, 10.549], [3.85, 4.76, 8.327], [0.111, 8.48, 11.617], [0.232, 3.924, 14.099], [6.724, 7.988, 10.202], [0.764, 7.037, 11.195], [6.465, 2.39, 7.109], [8.208, 2.19, 11.751], [0.328, 6.556, 9.711], [1.003, 3.068, 15.284], [6.244, 4.533, 20.28], [6.606, 8.301, 18.773], [4.564, 0.537, 21.891], [8.056, 1.799, 23.47], [8.598, 7.294, 19.246], [10.143, 8.504, 18.54], [10.121, 3.514, 18.389], [6.302, 2.95, 23.898], [0.387, 10.431, 18.113], [7.149, 2.965, 16.308], [9.802, 4.385, 22.367], [9.693, 4.532, 20.125], [4.564, 5.787, 21.885], [9.809, 0.508, 23.844], [1.053, 0.542, 21.886], [4.558, 7.046, 23.467], [6.163, 6.717, 14.319], [5.269, 9.634, 17.704], [9.812, 8.2, 23.896], [8.06, 8.515, 22.083], [4.561, 8.514, 22.078], [5.678, 4.195, 15.812], [10.404, 2.661, 16.464], [4.557, 1.799, 23.47], [3.894, 5.466, 17.806], [4.618, 5.726, 19.762], [8.204, 4.2, 17.835], [6.873, 10.202, 16.529], [3.722, 2.203, 17.347], [1.054, 1.8, 23.468], [2.337, 7.47, 11.176], [1.053, 3.266, 22.077], [1.055, 7.05, 23.463], [2.586, 10.177, 20.008], [1.405, 2.53, 18.985], [8.066, 0.536, 19.63], [6.313, 0.509, 23.841], [4.556, 3.261, 22.075], [2.806, 5.757, 23.829], [9.809, 9.637, 22.37], [8.052, 5.792, 21.886], [2.805, 4.38, 22.364], [8.054, 3.266, 22.079], [1.048, 5.79, 21.883], [7.878, 2.87, 14.492], [3.166, 4.386, 20.038], [6.589, 9.707, 20.222], [4.58, 8.0, 14.061], [4.529, 7.766, 19.366], [2.806, 8.197, 23.895], [8.2, 9.629, 18.154], [2.786, 3.742, 18.085], [2.596, 9.791, 16.689], [6.307, 5.757, 23.843], [1.629, 7.86, 18.532], [6.306, 8.199, 23.9], [3.25, 9.13, 18.508], [6.312, 9.632, 22.372], [8.064, 0.542, 21.888], [0.864, 0.842, 19.843], [7.986, 5.407, 19.669], [6.305, 4.384, 22.369], [7.35, 1.431, 17.768], [9.804, 2.951, 23.896], [2.806, 0.508, 23.837], [8.058, 7.047, 23.471], [2.805, 2.949, 23.895], [6.017, 1.338, 15.524], [9.774, 9.846, 20.238], [1.058, 8.517, 22.073], [9.803, 5.758, 23.839], [2.809, 9.633, 22.37], [3.729, 6.922, 15.516], [7.924, 7.952, 14.464], [0.735, 6.456, 14.722], [3.034, 3.214, 13.023], [7.548, 4.279, 12.473], [1.601, 1.554, 14.988], [8.475, 10.258, 15.118], [0.321, 10.455, 16.031], [2.287, 4.032, 15.759], [5.855, 9.399, 14.781], [7.215, 0.943, 13.579], [3.978, 4.612, 14.276], [4.008, 6.338, 12.808], [10.302, 8.305, 16.58], [5.639, 6.218, 16.531], [1.684, 6.593, 16.606], [9.532, 1.906, 19.625], [6.354, 6.275, 18.601], [7.07, 7.992, 16.644], [3.694, 0.853, 15.72]]}, "structure_after_r2SCAN": {"cell_angstrom": [10.5, 10.5, 29.0], "elements": "O O Si O O O O Si Si O O Si O O O Si O O Si Si Si O O Si O O O Si O O Si Si O O O O O Si Si O O O Si Si O O Si O O Si O O O O O O O O O Si O Si Si O O O O Si Si O O Si O Hf O Hf O Hf Hf O O Hf Hf O O O O Hf O O O O O O O Hf O Hf O Hf O Hf O O Hf O O Hf O O O Hf O Hf O O O O O Hf O O O Hf O O O O Hf Hf O Hf Hf Hf O O O Hf O O O O O Hf O Sm O O Dy O O Sm O O Sm Dy O O Dy Sm O O O Dy", "tags": "01110100010100111001001000001100110001001010111011101010000110101111011111221112112122221122211211111212211122222222111112111212122112122221122211111111111111111111", "positions_angstrom": [[2.293, 9.936, 7.076], [8.181, 0.626, 9.438], [6.225, 9.102, 11.265], [3.812, 2.797, 10.35], [10.026, 10.475, 7.281], [0.624, 5.171, 17.632], [7.614, 9.796, 5.972], [3.198, 8.731, 6.481], [0.568, 2.601, 8.549], [4.243, 1.016, 12.369], [9.346, 1.275, 5.184], [3.398, 10.125, 12.201], [1.461, 1.271, 8.557], [9.196, 4.045, 5.316], [5.511, 3.206, 12.474], [6.218, 6.484, 9.683], [7.144, 9.246, 12.566], [6.15, 9.936, 8.128], [1.002, 10.329, 7.975], [10.09, 5.663, 13.554], [3.392, 6.002, 7.358], [3.493, 7.612, 7.634], [8.522, 5.894, 13.244], [0.441, 7.893, 5.681], [5.853, 1.203, 6.166], [0.282, 7.858, 7.323], [1.754, 5.787, 7.424], [6.083, 5.442, 6.623], [6.914, 5.357, 10.552], [6.014, 0.104, 10.619], [0.398, 6.431, 8.133], [9.341, 2.633, 6.105], [0.486, 5.988, 12.226], [4.611, 8.97, 11.838], [2.081, 8.043, 5.409], [0.166, 2.857, 7.007], [4.703, 9.292, 6.0], [3.063, 4.033, 9.584], [6.062, 10.117, 6.511], [10.09, 9.16, 5.1], [4.647, 6.694, 10.066], [6.029, 2.026, 8.627], [3.534, 6.449, 11.17], [9.2, 10.286, 5.876], [0.761, 9.438, 9.298], [1.582, 3.712, 9.079], [0.68, 9.889, 10.839], [9.614, 5.577, 7.537], [10.156, 0.576, 11.183], [4.082, 2.632, 11.965], [9.815, 2.624, 9.566], [6.267, 6.156, 8.066], [2.819, 5.066, 10.791], [4.55, 5.86, 6.156], [2.188, 10.38, 11.197], [10.116, 6.56, 5.169], [7.469, 5.895, 5.85], [5.995, 3.833, 6.627], [8.076, 2.392, 7.084], [6.589, 0.585, 9.19], [2.885, 9.568, 13.605], [9.087, 5.544, 5.961], [9.046, 1.533, 10.48], [3.85, 4.76, 8.327], [0.119, 8.555, 11.602], [-0.076, 4.099, 13.896], [6.714, 8.005, 10.185], [0.775, 7.13, 11.149], [6.465, 2.39, 7.109], [8.124, 2.195, 11.612], [0.286, 6.573, 9.707], [0.69, 3.285, 15.1], [5.792, 4.829, 20.062], [6.149, 8.647, 18.602], [4.095, 0.876, 21.672], [7.587, 2.138, 23.251], [8.168, 7.616, 19.09], [9.696, 8.813, 18.378], [9.725, 3.846, 18.207], [5.833, 3.289, 23.68], [0.026, 10.693, 17.934], [6.846, 3.214, 16.088], [9.333, 4.723, 22.149], [9.266, 4.85, 19.908], [4.094, 6.126, 21.667], [9.34, 0.847, 23.626], [0.584, 0.881, 21.668], [4.089, 7.385, 23.248], [6.087, 7.059, 14.37], [4.809, 10.012, 17.528], [9.343, 8.538, 23.678], [7.59, 8.854, 21.865], [4.092, 8.852, 21.86], [5.404, 4.463, 15.565], [10.088, 2.885, 16.273], [4.088, 2.138, 23.251], [3.564, 5.652, 17.583], [4.162, 6.016, 19.565], [7.825, 4.558, 17.582], [6.466, 10.502, 16.358], [3.241, 2.428, 17.011], [0.585, 2.138, 23.25], [2.343, 7.537, 11.045], [0.584, 3.605, 21.859], [0.586, 7.389, 23.245], [2.148, 10.495, 19.818], [0.995, 2.827, 18.785], [7.623, 0.877, 19.447], [5.844, 0.848, 23.623], [4.087, 3.6, 21.856], [2.336, 6.096, 23.611], [9.34, 9.975, 22.152], [7.583, 6.131, 21.668], [2.336, 4.719, 22.146], [7.584, 3.604, 21.861], [0.579, 6.129, 21.665], [7.66, 3.02, 14.335], [2.724, 4.675, 19.823], [6.114, 10.066, 20.017], [4.485, 8.146, 13.943], [4.035, 8.051, 19.088], [2.337, 8.536, 23.677], [7.774, 9.958, 18.002], [2.395, 3.979, 17.865], [2.178, 9.911, 16.421], [5.838, 6.096, 23.624], [1.166, 8.165, 18.359], [5.837, 8.538, 23.682], [2.807, 9.461, 18.308], [5.843, 9.971, 22.154], [7.595, 0.88, 21.67], [0.428, 1.156, 19.645], [7.55, 5.735, 19.498], [5.836, 4.723, 22.151], [6.973, 1.748, 17.58], [9.335, 3.29, 23.678], [2.337, 0.846, 23.619], [7.589, 7.386, 23.252], [2.336, 3.287, 23.676], [5.642, 1.674, 15.369], [9.324, 10.182, 20.033], [0.589, 8.855, 21.854], [9.334, 6.097, 23.621], [2.34, 9.971, 22.152], [3.482, 7.048, 15.282], [8.098, 8.044, 14.579], [-0.088, 6.746, 14.691], [2.978, 3.212, 12.956], [7.454, 4.214, 12.291], [1.31, 1.807, 14.756], [8.085, 10.464, 15.002], [-0.14, 10.838, 15.806], [1.894, 4.346, 15.54], [5.3, 9.842, 14.683], [6.718, 1.08, 13.35], [3.671, 4.744, 14.226], [4.009, 6.382, 12.708], [9.748, 8.573, 16.407], [5.355, 6.433, 16.42], [1.338, 6.936, 16.403], [9.114, 2.224, 19.38], [5.934, 6.622, 18.499], [6.633, 8.329, 16.563], [3.382, 0.935, 15.462]]}, "notes_on_the_results": {"known_limit": "Where our DFT code holds a lanthanide's 4f shell in the core, it uses pslibrary's PAW files with an added f projector. That projector was set by agreement with VASP, so a repeat in VASP isn't wholly independent. "}, "run_times": ["melt and quench of 2 cells with the learned potential PET-MAD, 64 runs (164 atoms): 3,714 to 6,602 s each on 4 vCPUs (AMD EPYC).", "r²SCAN relaxation in our DFT code, 128 runs (164 atoms): 125 to 1,239 s each on 16 vCPUs (AMD EPYC, Intel Xeon).", "HSE06 single point in our DFT code, 4 runs (164 atoms): 522 to 854 s each on 16 vCPUs (AMD EPYC, Intel Xeon)."]}